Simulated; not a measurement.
{"formula": "CaGa4O7", "space_group": "C2/c", "property": "point defect", "of": {"defect": "Ca vacancy"}, "method": {"name": "r²SCAN supercell at one k-point, searched from several starting structures in PBEsol, corrected for its size, and set against HSE06's band edges", "program": "VASP 6.6.1, with our DFT code for the band edges and the permittivity, and pydefect 0.10.1 for the correction"}, "notes": ["Charges from +4 to −2 were calculated, in a supercell of 96 atoms whose images lie 10.7 Å apart. There, at one mean-value k-point, away from Γ, VASP relaxed 37 defect structures with PBEsol, and then, with r²SCAN, the best at each charge that the defect held. A relaxation stops, often at its first step in the second functional, once it is predicted to gain under 4 meV more in the first or 8 meV in the second, and that gain is counted. One that runs out of steps may have up to 50 meV left. The size correction (after Kumagai and Oba) uses a static permittivity of 7.0 to 15.1 by axis.", "Each charge's spin was chosen at a k-point that splits degenerate levels, and in PBEsol unless another came close there, so a higher one may be the true one.", "The remaining notes are on the crystal's structure and ground state.", "The gap in r²SCAN is typically 20 to 30% too narrow, by our tests."], "caution": "Some of these results are doubtful; see the notes after them.", "structure": {"cell": {"a": 13.113, "b": 9.119, "c": 5.617, "beta": 104.78}, "sites": [["Ca", "4e", 0, 0.2066, 0.25], ["Ga", "8f", 0.121, 0.4365, 0.7447], ["Ga", "8f", 0.16, 0.0852, 0.8134], ["O", "4e", 0, 0.464, 0.25], ["O", "8f", 0.1136, 0.25, 0.6355], ["O", "8f", 0.1141, 0.0659, 0.0935], ["O", "8f", 0.1929, 0.4384, 0.0801]], "relaxed_in": "r²SCAN", "starting_structure": "a measured one from the Crystallography Open Database"}, "values": {"stable_charges": null, "transition_levels": null, "formation_energy_with_fermi_level_at_valence_band_top_eV": null, "formation_energy_with_fermi_level_in_mid_gap_eV": null}, "ground_state": {"method": "r²SCAN", "program": "our DFT code", "energy_above_hull_meV_per_atom": 0, "magnetic_order": "none"}, "notes_on_the_results": {"notes": ["The band edges are HSE06's, by our DFT code, 4.5 eV apart. Aligned by the mean electrostatic potential, HSE06's valence-band top lies 0.79 eV below r²SCAN's, and its conduction-band bottom 0.38 eV above r²SCAN's, whose gap is 3.30 eV with the supercell's settings. Unless it is said below, a deep level stays put while those edges move, so its depth changes by that edge's shift.", "The defect's levels aren't settled, since at a charge of +4, +2 and 0 the whole cell rearranged. Started from the same rearrangement, the perfect supercell gains nothing that matters in PBEsol, so the rearrangement is the defect's own, and reaches too far for this cell.", "The study goes on without counting those runs of the defect, so none of the numbers below is settled. That leaves no calculated state at a charge of +4, though one there may be stable. It may lie far lower, so any formation energy below may be far too high, and any charge beyond those that were calculated is a guess. As the Fermi level rises through the gap, the defect's charge goes from +1 to 0, then −1, then −2. (+1/0) lies 0.65 eV above the valence-band top and 3.82 eV below the conduction-band bottom. (0/−1) lies 1.05 eV above the valence-band top and 3.42 eV below the conduction-band bottom. (−1/−2) lies 1.61 eV above the valence-band top and 2.87 eV below the conduction-band bottom.", "At a charge of −2, its 5 nearest O (at first 2.31 to 2.35 Å away) move about 0.1 Å outwards. At a charge of −1, with one unpaired electron and 48% of the atoms' spin on one O, its 5 nearest O (at first 2.31 to 2.35 Å away) move about 0.15 Å outwards. At a charge of 0, with two unpaired electrons and 30% of the atoms' spin on one O, its 5 nearest O (at first 2.31 to 2.35 Å away) move about 0.1 Å outwards. At a charge of +1, with three unpaired electrons and 82% of the atoms' spin on six O, its 5 nearest O (at first 2.31 to 2.35 Å away) move by up to 0.2 Å outwards.", "Formation energy, not settled: 4.12 eV with the Fermi level in mid-gap (5.28 eV at the valence-band top and −0.36 eV at the conduction-band bottom), under the conditions of growth that favour the defect most, with a chemical potential, counted from the element at 0 K, of −5.70 eV for Ca, in equilibrium with O₂ gas at 1000 K and 1 bar and solid Ga₂O₃ from the Materials Project. Under the conditions that favour it least, it costs 2.32 eV more. Where the energy is below zero, the defect would form until it had moved the Fermi level.", "At a charge of −1 the defect can capture an electron from the conduction-band bottom, which frees 2.87 eV. Its luminescence isn't settled, since its levels aren't, so these numbers are only for information. The atoms then move, by 4.8 amu^½ Å in mass-weighted distance, and give 0.58 eV to phonons, so the emission peaks at 2.28 eV. Of that relaxation, 0.24 eV is the correction for the cell's size, mostly for the ions' polarisation beyond it. The motion and its forces are only those within the cell. By the forces that set off that motion, the phonons' mean energy is 55 meV, and so the Huang–Rhys factor is 10. That makes the band 0.42 eV wide at half its height in the cold, and 0.48 eV at 300 K. The two states' parabolas cross 2.2 eV up, which is the classical barrier to capture without light. Any error in HSE06's gap passes into these energies.", "At a charge of +4, +2, +1 and 0 at least one starting structure didn't settle, or rearranged the whole cell, and is left out. At a charge of 0 or above, the vacancy's holes can bond the anions around it in many ways. So further starting structures brought those anions together, or moved one towards the empty site. The most promising new structures, if any, were also relaxed in r²SCAN, and count where it finds them clearly lower. A still lower one isn't ruled out. Not every starting structure settled in the search for a distortion that traps a hole at a charge of −2, so a lower state at a charge of −1 may have been missed.", "These further numbers aren't settled. States at a charge of +2 and 0 aren't counted, since the whole cell rearranged. If they are counted, then by r²SCAN's own states, at +4, +2, +1, 0, −1 and −2, (+2/0) lies 0.86 eV above the valence-band top, and the uncounted state at a charge of 0 misses being stable by 0.66 eV. At a charge of −1 the search for a trapped hole found one that is bound by 2.31 eV, but without the hole that structure relaxes in PBEsol to 0.17 eV below the counted one at −2. The distortion that traps the hole costs 1.14 eV, so that its light would peak at 1.02 eV."], "on_the_method": {"known_error": "This sort of defect wasn't checked systematically, but donors' levels deeper than 0.1 eV were 0.4 eV from measured ones on average, and anion vacancies' 0.6 eV; formation energies were 0.5 eV off for Schottky and Frenkel pairs, nearly all in halides, and a like calculation of neutral oxygen vacancies was 0.8 eV off."}}, "run_times": {"this_property": ["Our DFT code, r²SCAN single point (24 atoms, 32 k-points): 11 s on 4 vCPUs (Intel Xeon 6975P-C).", "Our DFT code, HSE06 single point with band energies (24 atoms, 24 k-points, bands at 1 k-point): 82 s on 16 vCPUs (AMD EPYC).", "Our DFT code, r²SCAN single point with band energies (24 atoms, 60 k-points, bands at 4 k-points): 18 s on 4 vCPUs (Intel Xeon 6975P-C).", "Our DFT code, r²SCAN DFPT Γ-point phonons, permittivity and Born charges with their ground state (24 atoms, 32 k-points, further k-points of its own for the field's response): 77 s on 16 vCPUs (AMD EPYC).", "pydefect, finite-size charge corrections, 43 runs: 2 to 5 s each on 4 vCPUs, summing to 1.9 min.", "Its runs, timed or not, include those on the perfect crystal, and any on an element, but not those behind its hull of competing phases."]}}